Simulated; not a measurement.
{"formula": "Tm3B5O12", "space_group": "Pmna", "property": "point defect", "of": {"defect": "O vacancy", "site": ["O", "4h", 0, 0.2417, 0.9301]}, "method": {"name": "DD-RSH-CAM supercell at one k-point, with the atoms held where r²SCAN left them after a search in PBEsol, and corrected for its size", "program": "VASP 6.6.1, with our DFT code for the band gap and the permittivities, and pydefect 0.10.1 for the correction", "known_error": "Seven anion vacancies' levels were 0.2 eV from measured ones on average."}, "notes": ["The remaining notes are on the crystal's structure and ground state.", "The measured crystal that matches it was made under high pressure, and may be only metastable at normal pressure.", "Tm is calculated as trivalent, with its 4f electrons held in the core, so their moment and levels are left out. Its PAW file is pslibrary's, regenerated with an added f projector that was set by agreement with VASP.", "The gap in r²SCAN is usually too narrow, but the 4f levels that are left out, above all Pr's and Tb's, can really lie inside a wide gap, and make the real one narrower still."], "caution": "Some of these results are doubtful; see the notes after them.", "structure": {"cell": {"a": 12.738, "b": 4.569, "c": 12.42}, "sites": [["Tm", "4e", 0.1323, 0, 0], ["Tm", "8i", 0.1354, -0.0019, 0.3065], ["B", "4f", 0.3384, 0.5, 0], ["B", "4h", 0, 0.4567, 0.6263], ["B", "4h", 0, 0.4626, 0.8506], ["B", "8i", 0.2019, 0.4678, 0.1509], ["O", "4g", 0.25, 0.3402, 0.25], ["O", "4h", 0, 0.2417, 0.9301], ["O", "4h", 0, 0.2399, 0.3602], ["O", "4h", 0, 0.3034, 0.7386], ["O", "8i", 0.095, 0.3392, 0.1452], ["O", "8i", 0.0959, 0.3346, 0.5743], ["O", "8i", 0.2042, 0.2212, 0.8483], ["O", "8i", 0.2332, 0.3085, 0.4356]], "relaxed_in": "r²SCAN", "starting_structure": "a measured one from the Crystallography Open Database"}, "values": {"host_band_gap_eV": 8.94, "stable_charges": [2, 0, -1], "further_charges_may_be_stable": true, "transition_levels": [{"charges": "+2/0", "above_valence_band_eV": 5.61, "below_conduction_band_eV": 3.33}, {"charges": "0/-1", "above_valence_band_eV": 8.3, "below_conduction_band_eV": 0.65}]}, "ground_state": {"method": "r²SCAN", "program": "our DFT code", "energy_above_hull_meV_per_atom": 5, "magnetic_order_without_4f_moments": "none"}, "notes_on_the_results": {"notes": ["Charges from +2 to −2 were calculated, in a supercell of 160 atoms whose images lie 9.1 Å apart. There, at one mean-value k-point, away from Γ, VASP relaxed ten defect structures with PBEsol, and then, with r²SCAN, the best at each charge that the defect held. A relaxation stops, often at its first step in the second functional, once it is predicted to gain under 4 meV more in the first or 8 meV in the second, and that gain is counted. One that runs out of steps may have up to 50 meV left. The size correction (after Kumagai and Oba) uses a static permittivity of 9.5 to 9.9 by axis. Of three sites it is on the one that is lowest at a charge of +2, by 0.21 and 0.96 eV in PBEsol. Its other charges were started only there, and on another site its levels may differ. Of the eight sites that O has, only three were calculated.", "VASP then ran DD-RSH-CAM on four of the defect's structures and on the perfect cell, with the atoms held. Those are the states that were stable in r²SCAN or might become so, and the hybrid hasn't tested any other charge. The valence-band top is the perfect cell's highest level, moved by r²SCAN's step from its k-point to the true top, and the gap of 8.9 eV is DD-RSH-CAM's by our DFT code. The 4f electrons of Tm are held in the core, so any band edge, level or trapping that they would bring is left out. DD-RSH-CAM's share of exact exchange falls from 100% at short range to 30% at long range, which is the inverse of the crystal's electronic permittivity, and is half way between at 0.3 Å.", "As the Fermi level rises through the gap, the defect's charge goes from +2 to 0, then −1. (+2/0) lies 5.61 eV above the valence-band top and 3.33 eV below the conduction-band bottom. It takes more than one electron at once, but there the charge +1 lies 0.01 eV higher, so near that a negative U isn't shown. (0/−1) lies 8.30 eV above the valence-band top and 0.65 eV below the conduction-band bottom.", "Counting from the valence-band top, the study from r²SCAN's energies, in HSE06's gap of 7.2 eV, has (+2/0) at 4.26 eV; (0/−1) at 6.98 eV. That puts (+2/0) 2.91 eV and (0/−1) 0.19 eV below HSE06's conduction-band bottom.", "At a charge of +2, its nearest B (at first 1.41 Å away) moves about 0.4 Å outwards. At a charge of 0, its nearest B (at first 1.41 Å away) moves about 0.15 Å inwards. At a charge of −1, with one unpaired electron and 83% of the atoms' spin on two Tm, its nearest B (at first 1.41 Å away) moves about 0.15 Å inwards.", "In the study in r²SCAN, the last electron at a charge of −1 is bound hardly more deeply, if at all, than one that traps itself in the perfect crystal, which gains 0.36 eV with its self-interaction avoided. So it may belong or pass to the host, and that charge may not be stable. In our tests on nine oxides of Zn, Cd or main-group metals, DD-RSH-CAM's gap was always wider than the measured one, by 0.7 eV on average. So this gap may be too wide, and levels may lie nearer one edge or both than is given."]}, "run_times": {"this_property": ["Our DFT code, r²SCAN DFPT permittivity and Born charges with their ground state (80 atoms, 12 k-points): 5.1 min on 16 vCPUs (AMD EPYC).", "Our DFT code, RPA@r²SCAN dielectric matrix at one q-point with its ground state (80 atoms, 2 k-points, 3,015 empty bands, 100 eV screening cutoff): 3.5 min on 16 vCPUs (AMD EPYC).", "Our DFT code, DD-RSH-CAM single point (80 atoms, 8 k-points): 2.6 min on 32 vCPUs (AMD EPYC).", "Our DFT code, DD-RSH-CAM's screened stand-in single point with band energies (80 atoms, 8 k-points, bands at 2 k-points): 3.6 min on 32 vCPUs (AMD EPYC).", "Our DFT code, r²SCAN single point (80 atoms, 12 k-points): 53 s on 16 vCPUs (Intel Xeon).", "Our DFT code, HSE06 single point with band energies (80 atoms, 8 k-points, bands at 2 k-points): 10 min on 32 vCPUs (Intel Xeon).", "Our DFT code, r²SCAN single point with band energies (80 atoms, 32 k-points, bands at 4 k-points): 40 s on 16 vCPUs (Intel Xeon).", "Our DFT code, r²SCAN DFPT Γ-point phonons, permittivity and Born charges with their ground state (80 atoms, 12 k-points): 76 min on 16 vCPUs (Intel Xeon).", "pydefect, finite-size charge corrections, 15 runs: 2 to 4 s each on 4 vCPUs, summing to 39 s.", "Its runs, timed or not, include those on the perfect crystal, and the semilocal search for the defect's structures."]}}